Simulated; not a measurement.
{"formula": "Rb2Hg2IrO6", "space_group": "P-1", "property": "band gap", "method": {"name": "HSE06, without phonons or spin–orbit coupling", "program": "dft", "known_error": "In our one test on a magnet of a 4d or 5d metal HSE06's gap was about 2 eV wider than the measured one, and in 44 magnetic insulators of 3d metals it missed by 0.7 eV on average."}, "notes": ["Whether the gap is direct is judged in the zone of the magnetic cell, which is twice as large as the crystal's primitive cell and folds its bands.", "Spin–orbit coupling, which is left out, may change this gap.", "The remaining notes are on the crystal's structure and ground state.", "The magnetic orders were compared without spin–orbit coupling, which is strong on Ir, and can change which is lowest.", "r²SCAN can choose the wrong magnetic order, or give one to a crystal that really has none."], "caution": "The crystal's structure or ground state is in some doubt; see the notes after the results.", "values": {"band_gap_eV": 1.93, "gap_type": "indirect, but nearly direct", "least_direct_gap_eV": 1.95, "band_gap_with_spin_orbit_eV": null}, "structure": {"cell": {"a": 5.746, "b": 6.12, "c": 6.736, "alpha": 103.02, "beta": 101.38, "gamma": 114.97}, "sites": [["Rb", "2i", 0.1546, 0.7962, 0.4842], ["Hg", "2i", 0.3667, 0.7033, 0.0013], ["Ir", "1a", 0, 0, 0], ["O", "2i", 0.0069, 0.6839, 0.853], ["O", "2i", 0.2357, 0.1978, 0.8531], ["O", "2i", 0.3068, 0.0962, 0.2304]], "relaxed_in": "r²SCAN", "starting_structure": "a calculated one from the Alexandria database"}, "ground_state": {"method": "r²SCAN", "program": "dft", "energy_above_hull_meV_per_atom": 37, "band_gap_eV": 0.8, "band_gap_with_spin_orbit_eV": 0.72, "magnetic_order": "antiferromagnetic"}, "notes_on_the_results": {"notes": ["HSE06 with spin–orbit coupling isn't set up here for magnets. The change that the coupling makes in r²SCAN would leave a gap of 1.85 eV, but what it does to this partly filled shell there needn't hold in HSE06.", "The remaining notes are on the crystal's structure and ground state.", "The crystal's relaxation began in space group C2/m with 11 atoms in the primitive cell, and didn't keep that symmetry.", "Against the structure on which the magnetic orders were first compared, the lowest one's relaxation strains the crystal by up to 6.5% and shifts atoms by up to 0.47 Å."]}, "run_times": {"this_property": ["HSE06 single point with band energies (22 atoms, 18 k-points, bands at 8 k-points, spin-polarised): 74 s on 16 vCPUs (Intel Xeon)."]}}